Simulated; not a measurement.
{"formula": "Mg6TiO8", "space_group": "Fm-3m", "property": "refractive index and optical absorption", "method": {"name": "r²SCAN by independent particles, moved to HSE06's gap, without excitons, local fields, phonons or spin–orbit coupling", "program": "dft", "known_error": "In our tests on 54 crystals with direct gaps over 1.2 eV, it missed the refractive index measured below the gap by 3% on average, while Abbe numbers were about a quarter too high, and absorption near the edge was often only half the measured."}, "notes": ["The onsets share the error of HSE06's gap. In our tests on 35 oxides of early transition metals to which it gave over 4 eV, HSE06's gap was always wider than the measured one, mostly an edge of absorption, by 1.0 eV on average.", "The remaining notes are on the crystal's structure and ground state.", "In a wide-gap oxide of Ti, V, Nb, Ta, Mo or W, the gap in r²SCAN is typically 0 to 15% below the measured edge of absorption, by our tests."], "structure": {"cell": {"a": 8.427}, "sites": [["Mg", "24d", 0, 0.25, 0.25], ["Ti", "4a", 0, 0, 0], ["O", "8c", 0.25, 0.25, 0.25], ["O", "24e", 0.2319, 0, 0]], "relaxed_in": "r²SCAN", "starting_structure": "a calculated one, made by putting other elements into a structure from the Materials Project or the Crystallography Open Database and relaxing it with the learned potential PET-OMat"}, "values": {"refractive_index_at_long_wavelengths": 1.79, "electronic_permittivity": 3.22, "refractive_index_at_589_nm": 1.82, "abbe_number": 42, "onset_of_direct_absorption_at_1_per_μm_eV": 5.51, "onset_above_band_gap_eV": 0.04, "onset_of_direct_absorption_at_10_per_μm_eV": 5.54, "direct_absorption_at_589_nm_per_μm": 0, "efficiency_of_an_ideal_solar_cell_0.5_μm_thick_by_direct_absorption_percent": 0.0}, "ground_state": {"method": "r²SCAN", "program": "dft", "energy_above_hull_meV_per_atom": 32, "magnetic_order": "none"}, "notes_on_the_results": {"notes": ["Every transition is moved up by 1.32 eV, which makes the least direct gap 5.51 eV, as in HSE06. The band gap in HSE06 is 5.47 eV, and without phonons nothing is absorbed between the two.", "The transition across r²SCAN's least direct gap, at Γ, is weak: its Kane energy 2|p|²/m is 0.46 eV, as a mean over polarisations. Several states lie at each end, and the Kane energy is summed over those at one end. The first transition at that point whose mean Kane energy is 1 eV or more lies 1.48 eV higher. But absorption is strong just above that gap, so the transition across the least direct gap doesn't describe the edge.", "Up to 13 eV, the mean ε₂, smoothed, has peaks of 2.6 at 5.8 eV, 2.4 at 7.1 eV, 6.6 at 8.9 eV and 2.4 at 11.4 eV."]}, "run_times": {"this_property": ["HSE06 single point with band energies (15 atoms, 4×4×4 k-mesh, bands at 1 k-point): 11 s on 16 vCPUs (AMD EPYC).", "r²SCAN single point with independent-particle optics, 2 runs (15 atoms, 5×5×5 k-mesh): 7 s (1 k-point for the optics, 29 empty bands) and 50 s (42 empty bands) on 4 vCPUs (AMD EPYC).", "Together these used 6.7 vCPU-minutes."]}}